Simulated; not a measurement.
{"series": "On ScF₃(100) at its fivefold site, GaL₃ hands one L to one Sc atom, and leaves with one of the surface's halogen atoms", "what_changes": "the ligand L", "about": "These values are gathered from the members' own records, and the series may have further members that aren't given here. A pair of members is compared in the methods that have both. The methods disagree on it if two put it in opposite orders, each by more than any stated margin, and it's otherwise too close to tell if one is within that margin. Signs are counted likewise. A percentage is null where the mean size is within the margin. Agreement between methods doesn't show that they're right.", "quantities": [{"quantity": "the largest rise on the whole way from the reactants to the products, any desorption included, in eV", "methods_and_checks": ["A model of a step in thermal atomic layer etching. Materials and reagents are varied systematically, so this pair needn't be a known or workable etch. A star marks what is bound to the surface. Each gas is the one written molecule, though some would condense or form dimers, as those of Al and Ga do strongly. Plane-wave PAW DFT on slabs in the DFT code, with no zero-point terms. A learned potential proposed the structures, r²SCAN+rVV10 converged them, and any other method is a single point on those. This sort missed our check against the temperatures at which chlorosilanes begin to exchange Cl for F on fluoride powders, which tests only an order. Over 14 cases, the path's highest point over the free reagent in r²SCAN+rVV10 put 16 of 22 like pairs (73%) in the measured order, where the mark was 75% and chance gives 50%. No other reagent or sort of surface was tested. Si(CH₃)₄, which doesn't react, lay above SiCl₄ on 5 of the 5 fluorides that have both values, where the mark was 5 of 6. No single step's measured barrier was found. RPBE has no dispersion term, so can put a state that dispersion binds, as it does a large adsorbed molecule, far too high. The methods' agreement is therefore also counted without it. A search with twice the effort and another seed led DFT to a highest saddle or a product over 0.1 eV lower in 8 of 28 repeated cases (by up to 1.19 eV), and to another sort of outcome in 3. On bare oxides alone, it found a lower one in 4 of 7. "], "members": [{"member": "CH₃", "note": "F* + Ga(CH₃)₃ → CH₃* + GaF(CH₃)₂. Ga goes to a terminal F that isn't bonded to that Sc atom. In r²SCAN+rVV10 this path's own products lie 1.7 eV above the saddle. In r²SCAN+rVV10 another proposed path, which wasn't followed, has a saddle 0.7 eV lower. Its own record lists a doubt.", "r²SCAN+rVV10": 2.85, "HSE06-D3(BJ)": 2.8, "rev-vdW-DF2": 2.44, "RPBE": 1.59, "ωB97M-V": 2.79}, {"member": "Cl", "note": "F* + GaCl₃ → Cl* + GaFCl₂. Ga goes to a terminal F that isn't bonded to that Sc atom. In r²SCAN+rVV10 it is the leaving molecule's desorption (with any later settling of the surface), after the exchange, from the most strongly bound state that a separate search found, into which no path was calculated. Along the path alone it's 2.61 eV. No saddle was found on its path.", "r²SCAN+rVV10": 2.97, "HSE06-D3(BJ)": 2.7, "rev-vdW-DF2": 2.33, "RPBE": 1.19, "ωB97M-V": 2.98}], "agreement": {"margin": 0.03, "all methods but RPBE": {"on_each_member's_sign": {"agree": 2, "disagree": 0}, "on_each_pair's_order": {"agree": 0, "disagree": 1}}, "all methods": {"on_each_member's_sign": {"agree": 2, "disagree": 0}, "on_each_pair's_order": {"agree": 0, "disagree": 1}}, "HSE06-D3(BJ) against r²SCAN+rVV10": {"on_each_member's_sign": {"agree": 2, "disagree": 0}, "on_each_pair's_order": {"agree": 0, "disagree": 1}, "mean_difference": -0.16, "mean_absolute_difference_as_percent_of_the_mean_size": 5.5, "mean_absolute_difference_in_changes_between_members_as_percent_of_their_mean_size": 183.3}, "rev-vdW-DF2 against r²SCAN+rVV10": {"on_each_member's_sign": {"agree": 2, "disagree": 0}, "on_each_pair's_order": {"agree": 0, "disagree": 1}, "mean_difference": -0.525, "mean_absolute_difference_as_percent_of_the_mean_size": 18.0, "mean_absolute_difference_in_changes_between_members_as_percent_of_their_mean_size": 191.7}, "ωB97M-V against r²SCAN+rVV10": {"on_each_member's_sign": {"agree": 2, "disagree": 0}, "on_each_pair's_order": {"agree": 1, "disagree": 0}, "mean_difference": -0.025, "mean_absolute_difference_as_percent_of_the_mean_size": 1.2, "mean_absolute_difference_in_changes_between_members_as_percent_of_their_mean_size": 58.3}, "RPBE against r²SCAN+rVV10": {"on_each_member's_sign": {"agree": 2, "disagree": 0}, "on_each_pair's_order": {"agree": 0, "disagree": 1}, "mean_difference": -1.52, "mean_absolute_difference_as_percent_of_the_mean_size": 52.2, "mean_absolute_difference_in_changes_between_members_as_percent_of_their_mean_size": 433.3}}}, {"quantity": "the adsorption energy, in eV", "methods_and_checks": ["A model of a step in thermal atomic layer etching. Materials and reagents are varied systematically, so this pair needn't be a known or workable etch. A star marks what is bound to the surface. Each gas is the one written molecule, though some would condense or form dimers, as those of Al and Ga do strongly. Plane-wave PAW DFT on slabs in the DFT code, with no zero-point terms. A learned potential proposed the structures, r²SCAN+rVV10 converged them, and any other method is a single point on those. This sort missed our check against the temperatures at which chlorosilanes begin to exchange Cl for F on fluoride powders, which tests only an order. Over 14 cases, the path's highest point over the free reagent in r²SCAN+rVV10 put 16 of 22 like pairs (73%) in the measured order, where the mark was 75% and chance gives 50%. No other reagent or sort of surface was tested. Si(CH₃)₄, which doesn't react, lay above SiCl₄ on 5 of the 5 fluorides that have both values, where the mark was 5 of 6. No single step's measured barrier was found. RPBE has no dispersion term, so can put a state that dispersion binds, as it does a large adsorbed molecule, far too high. The methods' agreement is therefore also counted without it. A search with twice the effort and another seed led DFT to a highest saddle or a product over 0.1 eV lower in 8 of 28 repeated cases (by up to 1.19 eV), and to another sort of outcome in 3. On bare oxides alone, it found a lower one in 4 of 7. "], "members": [{"member": "CH₃", "note": "F* + Ga(CH₃)₃ → CH₃* + GaF(CH₃)₂. The gas is bound as an adduct, by its Ga to the surface's F. Its own record lists a doubt.", "r²SCAN+rVV10": -1.44, "HSE06-D3(BJ)": -1.28, "rev-vdW-DF2": -1.02, "RPBE": 0.06, "ωB97M-V": -1.37}, {"member": "Cl", "note": "F* + GaCl₃ → Cl* + GaFCl₂. The gas is bound as an adduct, by its Ga to the surface's F.", "r²SCAN+rVV10": -2.21, "HSE06-D3(BJ)": -2.0, "rev-vdW-DF2": -1.65, "RPBE": -0.46, "ωB97M-V": -2.2}], "agreement": {"margin": 0.03, "all methods but RPBE": {"on_each_member's_sign": {"agree": 2, "disagree": 0}, "on_each_pair's_order": {"agree": 1, "disagree": 0}}, "all methods": {"on_each_member's_sign": {"agree": 1, "disagree": 1}, "on_each_pair's_order": {"agree": 1, "disagree": 0}}, "HSE06-D3(BJ) against r²SCAN+rVV10": {"on_each_member's_sign": {"agree": 2, "disagree": 0}, "on_each_pair's_order": {"agree": 1, "disagree": 0}, "mean_difference": 0.185, "mean_absolute_difference_as_percent_of_the_mean_size": 10.1, "mean_absolute_difference_in_changes_between_members_as_percent_of_their_mean_size": 6.5}, "rev-vdW-DF2 against r²SCAN+rVV10": {"on_each_member's_sign": {"agree": 2, "disagree": 0}, "on_each_pair's_order": {"agree": 1, "disagree": 0}, "mean_difference": 0.49, "mean_absolute_difference_as_percent_of_the_mean_size": 26.8, "mean_absolute_difference_in_changes_between_members_as_percent_of_their_mean_size": 18.2}, "ωB97M-V against r²SCAN+rVV10": {"on_each_member's_sign": {"agree": 2, "disagree": 0}, "on_each_pair's_order": {"agree": 1, "disagree": 0}, "mean_difference": 0.04, "mean_absolute_difference_as_percent_of_the_mean_size": 2.2, "mean_absolute_difference_in_changes_between_members_as_percent_of_their_mean_size": 7.8}, "RPBE against r²SCAN+rVV10": {"on_each_member's_sign": {"agree": 1, "disagree": 1}, "on_each_pair's_order": {"agree": 1, "disagree": 0}, "mean_difference": 1.62, "mean_absolute_difference_as_percent_of_the_mean_size": 89.0, "mean_absolute_difference_in_changes_between_members_as_percent_of_their_mean_size": 32.5}}}, {"quantity": "the reaction energy, in eV", "methods_and_checks": ["A model of a step in thermal atomic layer etching. Materials and reagents are varied systematically, so this pair needn't be a known or workable etch. A star marks what is bound to the surface. Each gas is the one written molecule, though some would condense or form dimers, as those of Al and Ga do strongly. Plane-wave PAW DFT on slabs in the DFT code, with no zero-point terms. A learned potential proposed the structures, r²SCAN+rVV10 converged them, and any other method is a single point on those. This sort missed our check against the temperatures at which chlorosilanes begin to exchange Cl for F on fluoride powders, which tests only an order. Over 14 cases, the path's highest point over the free reagent in r²SCAN+rVV10 put 16 of 22 like pairs (73%) in the measured order, where the mark was 75% and chance gives 50%. No other reagent or sort of surface was tested. Si(CH₃)₄, which doesn't react, lay above SiCl₄ on 5 of the 5 fluorides that have both values, where the mark was 5 of 6. No single step's measured barrier was found. RPBE has no dispersion term, so can put a state that dispersion binds, as it does a large adsorbed molecule, far too high. The methods' agreement is therefore also counted without it. A search with twice the effort and another seed led DFT to a highest saddle or a product over 0.1 eV lower in 8 of 28 repeated cases (by up to 1.19 eV), and to another sort of outcome in 3. On bare oxides alone, it found a lower one in 4 of 7. "], "members": [{"member": "CH₃", "note": "F* + Ga(CH₃)₃ → CH₃* + GaF(CH₃)₂. Its own record lists a doubt.", "r²SCAN+rVV10": 1.41, "HSE06-D3(BJ)": 1.53, "rev-vdW-DF2": 1.42, "RPBE": 1.59, "ωB97M-V": 1.41}, {"member": "Cl", "note": "F* + GaCl₃ → Cl* + GaFCl₂.", "r²SCAN+rVV10": 0.39, "HSE06-D3(BJ)": 0.47, "rev-vdW-DF2": 0.47, "RPBE": 0.65, "ωB97M-V": 0.35}], "agreement": {"margin": 0.03, "all methods but RPBE": {"on_each_member's_sign": {"agree": 2, "disagree": 0}, "on_each_pair's_order": {"agree": 1, "disagree": 0}}, "all methods": {"on_each_member's_sign": {"agree": 2, "disagree": 0}, "on_each_pair's_order": {"agree": 1, "disagree": 0}}, "HSE06-D3(BJ) against r²SCAN+rVV10": {"on_each_member's_sign": {"agree": 2, "disagree": 0}, "on_each_pair's_order": {"agree": 1, "disagree": 0}, "mean_difference": 0.1, "mean_absolute_difference_as_percent_of_the_mean_size": 11.1, "mean_absolute_difference_in_changes_between_members_as_percent_of_their_mean_size": 3.9}, "rev-vdW-DF2 against r²SCAN+rVV10": {"on_each_member's_sign": {"agree": 2, "disagree": 0}, "on_each_pair's_order": {"agree": 1, "disagree": 0}, "mean_difference": 0.045, "mean_absolute_difference_as_percent_of_the_mean_size": 5.0, "mean_absolute_difference_in_changes_between_members_as_percent_of_their_mean_size": 6.9}, "ωB97M-V against r²SCAN+rVV10": {"on_each_member's_sign": {"agree": 2, "disagree": 0}, "on_each_pair's_order": {"agree": 1, "disagree": 0}, "mean_difference": -0.02, "mean_absolute_difference_as_percent_of_the_mean_size": 2.2, "mean_absolute_difference_in_changes_between_members_as_percent_of_their_mean_size": 3.9}, "RPBE against r²SCAN+rVV10": {"on_each_member's_sign": {"agree": 2, "disagree": 0}, "on_each_pair's_order": {"agree": 1, "disagree": 0}, "mean_difference": 0.22, "mean_absolute_difference_as_percent_of_the_mean_size": 24.4, "mean_absolute_difference_in_changes_between_members_as_percent_of_their_mean_size": 7.8}}}]}